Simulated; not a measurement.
{"formula": "NiGaS2", "space_group": "I2_12_12_1", "property": "lattice thermal conductivity", "of": {"temperature_K": 600}, "method": {"name": "the phonons' Boltzmann equation with three-phonon, four-phonon and isotope scattering but none by electrons or spins, and wave-like tunnelling between branches, on forces from r²SCAN", "program": "The DFT code, phono3py 4.13 and FourPhonon 1.3, with our own scripts for the force constants", "known_error": "In our test of r²SCAN near 300 K on 7 crystals with such strongly damped phonons, it was typically a factor of 1.4 from the measured value, and mostly too low. None of those was a metal or a magnet, or held hydrogen."}, "notes": ["The crystal is taken as perfectly ordered, and any mixing of its elements on one kind of site, as in a solid solution, would usually lower the conductivity, and greatly if their masses differ widely.", "The conductivity is a mean over directions, for the perfect lattice as it is at 0 K, whether or not that survives to this temperature.", "The force constants were fitted to the forces in 86 randomly displaced supercells, without the long-range forces of Born charges, which need a gap.", "In r²SCAN the crystal has no gap, or one of under 0.1 eV. Heat that electrons carry, which is most of a good metal's, is left out, and so is their scattering of phonons. In our test, InAs, InSb and black phosphorus, whose calculated gaps are under 0.1 eV, came within 13% of their measured conductivities. Cu, TiC and θ-TaN came within 15% of the lattice's part in published calculations that have that scattering, but W was 4 times as high. Al was about 2 to 3.5 times as high as published even without it. TiN, HfN, TaC and NbC, which were checked for their high values, were 4 to 9 times as high as published lattice parts.", "The strongest bonds set the cubic forces' share, which says little of a loosely held atom.", "The carriers' medians are weighted by the heat that each mode carries, and that of the free path needn't be the product of the other two. These medians follow whichever modes still carry the heat, so more scattering can raise them.", "Branches are counted from the lowest at each wavevector.", "The phonons' mesh has 1,210 wavevectors, and a listed mode's share of the heat is that of all its equivalent wavevectors together. The modes nearest Γ also stand for the longer waves that the mesh misses, so their shares, and those of the lowest frequencies, depend on the mesh. The four-phonon rates are sampled at random, so the lifetime and share of a mode that is scattered mostly that way can be far off.", "Tunnelling between branches is in the conductivity, and is left out of the shares of the heat and of the medians.", "An element's sites are numbered in the order in which the structure lists them.", "The heat capacity and the diffusivity too are the vibrations' alone.", "The supercells' electrons are smeared by 0.2 eV, which weakens any anomaly that comes from the Fermi surface.", "Wavevectors q are in the reciprocal axes of the conventional cell.", "The remaining notes are on the crystal's structure and ground state.", "Without a U, r²SCAN can turn an insulating sulfide or selenide with moments into a metal, as r²SCAN did GaV₄S₈ in our tests, though most such metals had no gap in HSE06 either.", "r²SCAN can give a metal moments that are too large, or that the real one lacks, and can choose the wrong order."], "caution": "Some of these results are doubtful; see the notes after them.", "structure": {"cell": {"a": 5.136, "b": 5.424, "c": 10.315}, "sites": [["Ni", "4c", 0, 0.25, 0.1147], ["Ga", "4c", 0, 0.25, 0.6283], ["S", "4a", 0.7688, 0, 0.25], ["S", "4b", 0.25, 0.9999, 0]], "relaxed_in": "r²SCAN", "starting_structure": "a calculated one from the Alexandria database"}, "values": {"conductivity_W_per_m_K": 1.8, "conductivity_by_axis_W_per_m_K": {"a": 1.9, "b": 1.8, "c": 1.8}, "isotopically_pure_conductivity_W_per_m_K": 1.8, "conductivity_in_100_nm_grains_W_per_m_K": 1.4, "conductivity_by_axis_within_one_100_nm_grain_W_per_m_K": {"a": 1.5, "b": 1.5, "c": 1.4}, "frequency_below_which_heat_is_carried_in_100_nm_grains_cm-1": {"50%": 64, "90%": 130}, "percent_of_heat_by_the_lowest_three_branches_in_100_nm_grains": 68, "lattice_thermal_diffusivity_mm2_per_s": 0.82, "isochoric_heat_capacity_MJ_per_m3_K": 2.24, "heat_carriers": {"median_free_path_nm": 13, "median_speed_km_per_s": 2.6, "median_lifetime_ps": 4.6, "percent_of_heat_capacity_that_carries_half_the_heat": 0.84}, "frequency_below_which_heat_is_carried_cm-1": {"50%": 54, "90%": 120}, "percent_of_heat_by_frequency_cm-1": {"0 to 20": 8, "20 to 40": 27, "40 to 60": 22, "60 to 80": 16, "80 to 100": 11, "100 to 120": 6, "120 to 140": 4, "140 to 160": 2, "over 160": 4}, "percent_of_heat_by_branch": {"1": 19, "2": 25, "3": 31, "4": 6, "5": 3, "6": 3, "7 to 24": 13}, "modes_that_carry_the_most_heat": [{"branch": 3, "at": "q = (0, 0, 1/5)", "equivalent_wavevectors": 2, "frequency_cm-1": 33, "speed_km_per_s": 5.0, "lifetime_ps": 44, "percent_of_heat": 6.5}, {"branch": 3, "at": "q = (1/11, 0, 0)", "equivalent_wavevectors": 2, "frequency_cm-1": 29, "speed_km_per_s": 4.8, "lifetime_ps": 34, "percent_of_heat": 4.2}, {"branch": 3, "at": "q = (0, 1/11, 0)", "equivalent_wavevectors": 2, "frequency_cm-1": 30, "speed_km_per_s": 5.3, "lifetime_ps": 27, "percent_of_heat": 3.6}, {"branch": 3, "at": "q = (1/11, 0, 1/5)", "equivalent_wavevectors": 4, "frequency_cm-1": 48, "speed_km_per_s": 5.1, "lifetime_ps": 10.0, "percent_of_heat": 2.4}, {"branch": 3, "at": "q = (1/11, 1/11, 0)", "equivalent_wavevectors": 4, "frequency_cm-1": 45, "speed_km_per_s": 5.3, "lifetime_ps": 9.5, "percent_of_heat": 2.4}, {"branch": 2, "at": "q = (1/11, 0, 0)", "equivalent_wavevectors": 2, "frequency_cm-1": 20, "speed_km_per_s": 3.3, "lifetime_ps": 33, "percent_of_heat": 2.0}, {"branch": 1, "at": "q = (1/11, 0, 1/5)", "equivalent_wavevectors": 4, "frequency_cm-1": 18, "speed_km_per_s": 2.1, "lifetime_ps": 41, "percent_of_heat": 1.7}, {"branch": 3, "at": "q = (1/11, 1/11, 1/5)", "equivalent_wavevectors": 8, "frequency_cm-1": 57, "speed_km_per_s": 5.0, "lifetime_ps": 4.2, "percent_of_heat": 1.7}], "heat_capacity_weighted_anharmonic_linewidth_percent_of_frequency": 4.3, "cubic_forces_at_classical_thermal_displacements_percent_of_harmonic": 30, "four_phonon_percent_of_heat_carrying_phonons_scattering": 22, "tunnelling_percent_of_conductivity": 11}, "ground_state": {"method": "r²SCAN", "program": "dft", "energy_above_hull_meV_per_atom": 48, "magnetic_order": "ferromagnetic"}, "notes_on_the_results": {"notes": ["The forces are those of the ferromagnetic state that was calculated, at 0 K. Its spins then have less symmetry than the crystal, so the fit averages the force constants over their domains, and misses the harmonic forces by 2.7%. Heat that the spins carry is left out, and so is their scattering of phonons. That scattering would lower the lattice's part, above all where the spins are disordered.", "The conductivity would be 29% higher without four-phonon scattering, and unchanged in the relaxation-time approximation.", "Our own correction for the longest sound waves, which phono3py's mesh samples poorly, gives 12% of the conductivity.", "The grains' walls are taken to scatter every phonon. The conductivity in grains includes 0.21 W/(m K) of tunnelling, which was calculated again with the walls' scattering added to the modes' widths. The values by axis within one grain include tunnelling.", "Tunnelling isn't calculated again for the mean values without four-phonon scattering and with one isotope of each element, but is held at 0.21 W/(m K).", "By the fitted force constants, the lowest optical mode at Γ is 72 cm⁻¹, with 69% of its kinetic energy on Ni, 19% on S (11% on S1) and 12% on Ga; and the lowest mode of the waves that double the cell, at q = (0, 1/2, 1/2), is 62 cm⁻¹, with 41% of its kinetic energy on Ga, 34% on Ni and 25% on S (15% on S2 and 10% on S1). A mode can be low because its atoms are heavy, so these shares needn't show which atom is held most loosely.", "At 600 K its phonons are strongly damped. Heat then also shifts their frequencies, which is left out, and can change the value by a third or more.", "A separate calculation of its harmonic spectrum, by frozen waves, found no imaginary mode at its own wavevectors.", "The remaining notes are on the crystal's structure and ground state.", "The crystal's relaxation began in space group I-42d with 8 atoms in the primitive cell, and didn't keep that symmetry."]}, "run_times": {"this_property": ["Drawing of randomly displaced supercells: 2 s on 4 vCPUs (AMD EPYC).", "r²SCAN single point, 90 runs (spin-polarised): from 27 s (48 atoms, 16 k-points) to 6.8 min (80 atoms, 18 k-points) on 16 vCPUs, summing to 3.3 h.", "phono3py and FourPhonon, phonon Boltzmann transport with three-phonon scattering and randomly sampled four-phonon processes, after a fit of force constants to given forces (8 atoms, 1,210 three-phonon q-points): 3.3 min on 16 vCPUs (AMD EPYC).", "Together these used 53 vCPU-hours."]}}